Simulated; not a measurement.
{"formula": "Lu2FeC4", "space_group": "Ibam", "property": "orbital make-up of the electronic states", "method": {"name": "r²SCAN, with Löwdin's projections of the states", "program": "our DFT code", "known_error": "In our tests on 61 crystals, our DFT code and VASP agreed within 0.05 eV on a centre and 1 point on a share nine times in ten, but another choice of orbitals often changes a share by 10 to 60% of itself, and typically moves a centre by 0.1 eV, or by 0.3 for an early metal's d and 0.7 for a metal's p."}, "notes": ["Our DFT code projects the states on free atoms' orbitals, made orthogonal by Löwdin's method, and our own script averages over energy, so counts and shares are approximate.", "A shell's centre is the mean energy of the middle 80% of its filled states, over all its element's atoms, and its marks are the means around their 10% and 90% points. Its count includes its share of the bonds, so a formally empty shell has one too.", "Energies are from the Fermi level, and states are counted down to −12 eV, or −17 for Lu 5d and C 2p. A shell may have gaps between its marks, so its centre is a mean and needn't be a level. Weight in a distant band can pull a mark far out, and the centre too.", "Densities of states are of both spins, and are converged to about 5%, except beside narrow peaks and in dips. Those at the Fermi level are averaged over about 0.1 eV, so beside a steep edge they take in its tail.", "The rest of the states lies in shells that aren't named, such as most elements' outer s, or in no orbital, as between the atoms. Most metals' empty p shells aren't projected on, so their neighbours' counts and shares take in part of that weight.", "The d shell of Lu is wide enough to take in part of the neighbours' states, so its weight in the filled states and at the Fermi level can be too high.", "r²SCAN puts Lu's filled 4f levels too high, so their centre is too shallow.", "These states are calculated without spin–orbit coupling, which would split Lu 4f.", "The remaining notes are on the crystal's structure and ground state.", "r²SCAN puts the magnetic metals Cr, Fe and Co too low in energy beside many of their compounds, so one that has been made can seem unstable, most of all where that element is among its competing phases."], "caution": "The crystal's structure or ground state is in some doubt; see the notes after the results.", "structure": {"cell": {"a": 7.402, "b": 9.265, "c": 4.906}, "sites": [["Lu", "8j", 0.1532, 0.3549, 0], ["Fe", "4a", 0, 0, 0.25], ["C", "8j", 0.1587, 0.6305, 0], ["C", "8j", 0.168, 0.078, 0]], "relaxed_in": "r²SCAN", "starting_structure": "a calculated one from the Materials Project"}, "values": {"filled_shells": {"Lu 5d": {"electrons_per_atom": 2.0, "centre_eV": -4.3, "lower_mark_eV": null, "upper_mark_eV": -1.1}, "Lu 4f": {"electrons_per_atom": 14.0, "centre_eV": -4.65, "lower_mark_eV": -4.9, "upper_mark_eV": -4.4}, "Fe 3d": {"electrons_per_atom": 6.8, "centre_eV": -2.27, "lower_mark_eV": -6.2, "upper_mark_eV": -0.8}, "C 2p": {"electrons_per_atom": 3.2, "centre_eV": -5.05, "lower_mark_eV": -10.0, "upper_mark_eV": -1.5}}, "states_at_the_fermi_level_per_eV_per_atom": 0.018, "mean_states_per_eV_per_atom_in_ranges_from_the_fermi_level": {"−1.5 to 0 eV": 0.45, "−0.3 to 0 eV": 0.072, "0 to 0.3 eV": 0.087, "0 to 1.5 eV": 0.3}, "shares_at_the_fermi_level_percent": {"Lu 5d": 35, "Fe 3d": 31, "C 2p": 29, "Lu 4f": 1, "the rest": 4}, "states_at_the_fermi_level_per_eV_per_atom_of_its_element": {"Lu 5d": 0.022, "Lu 4f": 0.0, "Fe 3d": 0.038, "C 2p": 0.009}}, "ground_state": {"method": "r²SCAN", "program": "our DFT code", "energy_above_hull_meV_per_atom": 5, "magnetic_order": "antiferromagnetic"}, "notes_on_the_results": {"notes": ["Part of Lu 5d lies far down, among the s bands, which pull its lower mark down to −12.1 eV, so that isn't given as a value.", "Within 1.5 eV of the Fermi level the density of states, per eV and atom and averaged over about 0.1 eV, is highest (0.80) at the lower end of that range. Within 1.5 eV of the Fermi level it is lowest (0.015) at +0.05 eV.", "The remaining notes are on the crystal's structure and ground state.", "DFT often gives a metal weak moments that the real one lacks, so this one's may not be real."]}, "run_times": {"this_property": ["Our DFT code, r²SCAN single point with density of states (28 atoms, 192 k-points, 1,350-point k-mesh for the density of states, spin-polarised): 5.1 min on 16 vCPUs (AMD EPYC)."]}}